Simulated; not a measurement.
{"title": "Selective deposition: H₂ [hydrogen] on what Ru(EtCp)(dmpd) [(2,4-dimethylpentadienyl)(ethylcyclopentadienyl)ruthenium] leaves on amorphous Si₃N₄ with 4.3 NH₂ and 4.3 NH per nm²", "notation": "A star marks what is bound to the surface. EtCp is ethylcyclopentadienyl and dmpd is 2,4-dimethylpentadienyl. Where an atom is called the face's, it may be the fragment's.", "series": [{"series": "Selective deposition: H₂ [hydrogen] on what Ru(EtCp)(dmpd) [(2,4-dimethylpentadienyl)(ethylcyclopentadienyl)ruthenium] leaves on each surface", "what_changes": "the surface"}, {"series": "Selective deposition: H₂ [hydrogen] on what each precursor leaves on amorphous Si₃N₄ with 4.3 NH₂ and 4.3 NH per nm²", "what_changes": "the precursor"}, {"series": "Selective deposition: each co-reactant on what Ru(EtCp)(dmpd) [(2,4-dimethylpentadienyl)(ethylcyclopentadienyl)ruthenium] leaves on amorphous Si₃N₄ with 4.3 NH₂ and 4.3 NH per nm²", "what_changes": "the co-reactant"}], "method": {"slab": "The slab was cut from a glass that learned NEP potentials quenched from the melt, and that r²SCAN+rVV10 relaxed to zero stress. Its lower part is held, and the cut bonds there are capped with H. The learned PET-MAD-S 1.6 annealed both the glass and the slab's top, and r²SCAN+rVV10 then chose among several forms. It carries the product of the fastest first reaction that was found, N–H* + Ru(EtCp)(dmpd) → N–Ru(EtCp)* + Hdmpd. For this record DFT relaxed all but the 39 held atoms of the slab's 121 (RuSi₃₁C₇H₃₆N₄₆), in a periodic cell of 10.73 by 10.87 Å at 87° (1.16 nm²) that is 27.5 Å high.", "dft": "Plane-wave PAW DFT, with a cutoff of 510 eV (around which the plane waves fade out), the Γ point alone, Gaussian smearing of 0.01 eV and a dipole correction. Each gas is one molecule in a box, at the same cutoff. Structures were converged on r²SCAN+rVV10's own forces, to 0.03 eV/Å unless a doubt says otherwise, by our optimiser, in which a learned potential only chooses the next point. Each energy is then a single point with a search for lower electronic states, magnetic ones included. The values in HSE06-D3(BJ), optB88-vdW, rev-vdW-DF2 and ωB97M-V are such single points on r²SCAN+rVV10's structures, and not those methods' own minima or saddles.", "search_for_poses": "The bound state is the lowest unreacted one that the searches for reactions met, so only places near the reacting sites were tried.", "search_for_reactions": "The sorts of reaction were chosen by rule, from the molecule's groups and the face's sites. Each was searched with the potential PET-MAD (PET-MAD-S 1.6, learned from r²SCAN without spin), with D3(BJ) added, from many docked starts at a few sites of each kind, by climbing from half-made bonds and by driving them. A second search with a learned potential proposed further paths. DFT followed the likeliest paths of the likeliest sorts, going by their tops and by how firmly their products are held. A product is its own path's, and a lower one may lie at another site. A saddle has a negative curvature in DFT, and was followed down on both sides. No barrier was searched for between the gas, the bound state and a path's own start. A lower path, or another reaction altogether, may exist.", "warnings": "The optimiser's points go through the program's interface for dynamics, which can warn of a trajectory's energy whenever the search jumps to an unrelated structure. A real change of electronic state at a given structure shows against its single point, and is then listed as a doubt.", "states": "All of these are r²SCAN+rVV10's, unless a key names another method. An atom's number is its place in the cell, and a bonded neighbour is any atom within about 1.3 times the sum of the covalent radii, which at a saddle can be a mere contact. Energies count from the surface before the step, with any arriving gas far away. An imaginary wavenumber is from DFT's curvature along a direction that the optimiser's model gave, so its size is a lower limit. Atoms' moments are Hirshfeld's. A slab's gap and edges are those of the whole thin slab at its k-points, surface states and underside included, so they aren't the material's own. Where a molecule has no bound empty level, its LUMO is a state of its box. The dipole is the whole cell's, and is positive where its positive end is on top. Lists of vibrations hold the other atoms still, and so can give a smaller imaginary one. Positions are those of the molecule and the atoms that hold it, with the vacuum along +z."}, "known_errors": ["This method's transition states missed our check against measurements: r²SCAN+rVV10 put 18 of 19, mostly of small molecules on silicon and metals, lower against the gas than experiments do, and was off by 0.38 eV on average (76% of their mean size, or 3.7 decades in a rate at 250 °C), and rev-vdW-DF2 by 0.30 eV (59%). A second check judged r²SCAN+rVV10's mean errors by pass marks that we fixed beforehand. Its measurements are mostly of small molecules, and its desorptions mostly of weakly bound ones, near 200 K. The 55 free-energy barriers to desorption from metals were 22% off, mostly too high, which passes, but is no better than guessing one value for all (rev-vdW-DF2 was 30% off, mostly too low, and misses). Without Au and Ag r²SCAN+rVV10's error is 32%, which would miss. The 31 on bare oxides and graphite were 18% off, which passes (rev-vdW-DF2 was 29% off, and misses). The 20 prefactors of desorption were 1.5 decades off, mostly too high, which only just passes, but is no better than guessing one value for all. The 16 free-energy barriers to a first reaction on metals were 26% off, mostly too low, which misses (rev-vdW-DF2 was 26% off, mostly too low, and misses). The 14 free-energy barriers to a layer's decomposition on metals were 51% off, mostly too high, which misses, and is no better than guessing one value for all (rev-vdW-DF2 was 50% off, and misses). The worst was four times too high, in a perfect layer that left its fragments no free site, and 3 more layers gave no value. The 10 chances that a precursor reacts at a collision were 4.2 decades off, too high in 8, which misses, and is no better than guessing one value for all (rev-vdW-DF2 was 4.0 decades off, too high in 8, and misses). About half of those references are our estimates from the dose that saturates a face, whereas the calculation is for its best site. The 12 chances that H₂ or CH₄ reacts at a collision with a metal were 1.6 decades off, too high in 12, which passes (rev-vdW-DF2 was 1.0 decades off, too high in 10, and passes). The 43 full layers' densities were 27% off, which misses. On metals the outcome was right for 42 of 43 molecules that react on heating, and 18 of 27 that leave whole, which misses. Another 5 of its slowest cases hadn't ended. No rate was checked for a precursor of Mo, Ru or Hf, on a native oxide, or for any precursor on a layer.", "In r²SCAN+rVV10, 39 bound states moved by 0.02 eV on average (1% of the binding), and by 0.2 eV at most. The tops of 34 fastest reactions moved by 0.11 eV (11% of the barrier): four were lower by 0.1 to 0.5 eV, and three were higher, the worst by 0.8 and 1.2 eV. Once a slower reaction's top fell by 0.5 eV, which made it the fastest. Both searches share their potentials and their rules for sites, so they can miss the same path.", "Outside the rates, energies are electronic ones, extrapolated to no smearing, with no zero-point, thermal or entropy terms and no spin–orbit coupling. They hold for this slab and coverage, and the slab's size wasn't varied for this case.", "The face is one ideal slab, without steps, defects or impurities other than any that its description names, and it carries one such molecule in each cell.", "These are calculated steps on ideal slabs, and no forecast of whether or where a film grows, even where the methods agree. A rule that we built on such steps called 22 of 50 published cases of selective deposition rightly (44%), where always saying “no selectivity” gets 25.", "The Si₃N₄ slab isn't in its lowest form. The values here count from the slab as it was prepared, unless they say otherwise."], "doubts": ["This is one patch of 1.2 nm² of one glass, whose sites differ from each other and from other patches'. Its top has tetrahedra that share an edge, which may be unusually reactive.", "The fragment is taken as given. By r²SCAN+rVV10 at 250 °C and 10 Pa it forms at 10^-4.9 s⁻¹ for each site. That first reaction has doubts of its own.", "Some of these results are doubtful; see the notes after them."], "binding": {"value": {"quantity": "adsorption energy, which is negative where it binds. With its sign turned it's the barrier to desorption, if none lies in the way of adsorption", "eV": {"r²SCAN+rVV10": -0.22, "HSE06-D3(BJ)": -0.21, "optB88-vdW": -0.14, "rev-vdW-DF2": -0.15, "ωB97M-V": -0.18}, "agreement": "The slab's 5 methods with dispersion agree on the sign, and span 0.08 eV, or 36% of r²SCAN+rVV10's value."}, "held_by": "2 bonds between its H and the face's Ru", "shortest_distances_Å": {"its H to the face's Ru": 1.71}, "its_most_stretched_bond": "H–H, by 18%", "states": {"the surface alone": {"bonded_neighbours_Å": {"Ru105": "N100 1.97, N55 2.47, C110 2.09, C107 2.10, C111 2.13, C106 2.13, C112 2.20"}, "bader_charges_e": {"Ru105": 0.73}, "gap_eV": {"r²SCAN+rVV10": 2.47, "HSE06-D3(BJ)": 3.73}, "band_edges_from_the_vacuum_eV": {"r²SCAN+rVV10": {"highest_filled": -4.29, "lowest_empty": -1.82}, "HSE06-D3(BJ)": {"highest_filled": -5.02, "lowest_empty": -1.29}}, "dipole_e_Å": 0.33}, "the free molecule": {"bonded_neighbours_Å": {"H122": "H123 0.74", "H123": "H122 0.74"}, "bader_charges_e": {"H122": 0.0, "H123": 0.0}, "homo_lumo_gap_eV": {"r²SCAN+rVV10": 10.91, "HSE06-D3(BJ)": 11.49}}, "the bound molecule": {"bonded_neighbours_Å": {"Ru105": "H122 1.71, H123 1.76, N100 1.96, C107 2.14, C106 2.14, C112 2.14, C110 2.17, C111 2.21", "H122": "H123 0.87, Ru105 1.71", "H123": "H122 0.87, Ru105 1.76"}, "bader_charges_e": {"Ru105": 0.71, "H122": -0.01, "H123": -0.04, "sum over the atoms from the gas": -0.05}, "gap_eV": {"r²SCAN+rVV10": 2.2, "HSE06-D3(BJ)": 3.3}, "dipole_e_Å": 0.55}}, "vibrations": {"method": "r²SCAN+rVV10, harmonic, with imaginary wavenumbers written as negative", "moving_atoms": "H2", "zero_point_energy_less_the_reactants_eV": 0.15, "wavenumbers_per_cm": [2740, 1737, 1051, 587, 414, 339]}, "positions_Å": "Ru105 7.37 8.40 15.77; H122 8.96 9.00 15.66; H123 8.69 9.09 14.84"}, "reactions": [{"sort": "scission of its H–H bond across the fragment's bond to the face", "equation": "Ru(EtCp)* + H₂ → RuH(EtCp)* + H*, with that H on an atom that held the fragment", "outcome": "The path that DFT followed, whose products are given, has its saddle 0.11 eV higher in r²SCAN+rVV10. Another proposed top converged to a lower conformer of that saddle, at the same site or an equivalent one. It wasn't followed down, and is given as an approximate top.", "doubts": ["Some of these results are doubtful; see the notes after them."], "values": [{"quantity": "barrier, from the bound molecule to the approximate top", "eV": {"r²SCAN+rVV10": 0.92, "HSE06-D3(BJ)": 0.8, "optB88-vdW": 1.01, "rev-vdW-DF2": 0.97, "ωB97M-V": 0.87}, "agreement": "The slab's 5 methods with dispersion span 0.21 eV, or 23% of r²SCAN+rVV10's value."}, {"quantity": "energy of the approximate top, from the reactants apart", "eV": {"r²SCAN+rVV10": 0.69, "HSE06-D3(BJ)": 0.59, "optB88-vdW": 0.87, "rev-vdW-DF2": 0.82, "ωB97M-V": 0.68}, "agreement": "The slab's 5 methods with dispersion agree on the sign, and span 0.28 eV, or 41% of r²SCAN+rVV10's value."}, {"quantity": "reaction energy with all the products on the surface, from the reactants apart", "eV": {"r²SCAN+rVV10": -0.3, "HSE06-D3(BJ)": -0.38, "optB88-vdW": -0.14, "rev-vdW-DF2": -0.17, "ωB97M-V": -0.4}, "agreement": "The slab's 5 methods with dispersion agree on the sign, and span 0.26 eV, or 87% of r²SCAN+rVV10's value."}], "states": [{"state": "the approximate top", "lengths_Å": {"H123–N100": 1.5, "Ru105–H122": 1.75, "H122–H123": 0.96, "Ru105–N100": 2.16}, "bonded_neighbours_Å": {"N100": "H101 1.01, Si64 1.69, Ru105 2.16", "Ru105": "H122 1.75, H123 1.75, C110 2.12, C111 2.13, C107 2.16, C112 2.16, C106 2.19, N100 2.16, N67 2.39", "H122": "H123 0.96, Ru105 1.75", "H123": "H122 0.96, Ru105 1.75"}, "bader_charges_e": {"N100": -1.65, "Ru105": 0.73, "H122": -0.21, "H123": 0.23}, "gap_eV": {"r²SCAN+rVV10": 2.87, "HSE06-D3(BJ)": 3.98}, "dipole_e_Å": 0.32}, {"state": "the path's end", "is": "a minimum", "energy_eV": -0.3, "lengths_Å": {"H123–N100": 1.01, "Ru105–H122": 1.64, "H122–H123": 2.42, "Ru105–N100": 2.19}, "bonded_neighbours_Å": {"N100": "H123 1.01, H101 1.01, Si64 1.77, Ru105 2.19", "Ru105": "H122 1.64, C110 2.10, C111 2.13, C107 2.15, C112 2.17, C106 2.24, N100 2.19", "H122": "Ru105 1.64", "H123": "N100 1.01"}, "bader_charges_e": {"N100": -1.5, "Ru105": 0.6, "H122": -0.34, "H123": 0.4, "sum over the atoms from the gas": 0.07}, "gap_eV": {"r²SCAN+rVV10": 2.61, "HSE06-D3(BJ)": 3.44}, "dipole_e_Å": 0.15}], "vibrations_at_its_top": {"method": "r²SCAN+rVV10, harmonic, with imaginary wavenumbers written as negative", "moving_atoms": "H3N", "zero_point_energy_less_the_reactants_eV": 0.11, "wavenumbers_per_cm": [3534, 1957, 1837, 1141, 976, 951, 773, 647, 478, 428, 239, -781]}, "positions_Å": {"the approximate top": "Si64 7.89 7.51 12.59; N100 7.08 7.43 14.07; H101 7.59 6.88 14.74; Ru105 5.93 8.97 15.06; H122 4.84 7.60 14.95; H123 5.66 7.32 14.53", "the path's end": "Si64 7.90 7.44 12.54; N100 6.95 7.28 14.03; H101 7.04 6.36 14.45; Ru105 8.12 8.82 15.06; C106 9.77 8.17 16.42; C107 8.48 7.83 16.93; C110 7.73 9.05 17.11; C111 8.56 10.14 16.68; C112 9.79 9.59 16.21; H122 6.83 9.74 14.65; H123 5.98 7.55 14.06"}, "notes_on_the_results": {"doubts": ["Its saddle is DFT's version of a proposed path's top, and wasn't joined to the reactants and the product, so a higher one may lie on the way.", "The path's start lies 0.49 eV above the adsorbed complex. No path up to it was converged, so a higher saddle may lie there."]}}, {"sort": "transfer of its hydrogen to the fragment's EtCp", "equation": "Ru(EtCp)* + H₂ → RuH* + EtCpH", "reacting_bonds": {"where_the_path's_search_began": "at the grafted Ru, with the molecule's hydrogen going straight to the EtCp", "bonds_to_form": ["H123–C106", "Ru105–H122"], "bonds_to_break": ["H122–H123"], "bonds_free_to_break_or_stay": ["Ru105–C106", "Ru105–C107", "Ru105–C110", "Ru105–C111", "Ru105–C112"]}, "outcome": "Two saddles were found on the path. The product has a lower form, which DFT reached by first holding it as a triplet, and the way to it wasn't calculated. DFT relaxed another start at this site to a minimum with the by-product still adsorbed, and that gives the products on the surface. No way to it was joined.", "doubts": ["Some of these results are doubtful; see the notes after them."], "values": [{"quantity": "barrier, from the bound molecule to the highest saddle", "eV": {"r²SCAN+rVV10": 0.89, "HSE06-D3(BJ)": 0.98, "optB88-vdW": 0.9, "rev-vdW-DF2": 0.89, "ωB97M-V": 1.02}, "agreement": "The slab's 5 methods with dispersion span 0.13 eV, or 15% of r²SCAN+rVV10's value."}, {"quantity": "energy of the highest saddle, from the reactants apart", "eV": {"r²SCAN+rVV10": 0.67, "HSE06-D3(BJ)": 0.77, "optB88-vdW": 0.76, "rev-vdW-DF2": 0.73, "ωB97M-V": 0.84}, "agreement": "The slab's 5 methods with dispersion agree on the sign, and span 0.17 eV, or 25% of r²SCAN+rVV10's value."}, {"quantity": "reaction energy with all the products on the surface, from the reactants apart", "eV": {"r²SCAN+rVV10": 0.15, "HSE06-D3(BJ)": 0.28, "optB88-vdW": 0.18, "rev-vdW-DF2": 0.21, "ωB97M-V": 0.45}, "agreement": "The slab's 5 methods with dispersion agree on the sign, and span 0.30 eV, or 200% of r²SCAN+rVV10's value."}, {"quantity": "reaction energy with the by-product in the gas, from the reactants apart", "eV": {"r²SCAN+rVV10": 3.06, "HSE06-D3(BJ)": 2.96, "optB88-vdW": 3.12, "rev-vdW-DF2": 3.02, "ωB97M-V": 3.0}, "agreement": "The slab's 5 methods with dispersion agree on the sign, and span 0.16 eV, or 5% of r²SCAN+rVV10's value."}, {"quantity": "the same, with the product in its settled form", "eV": {"r²SCAN+rVV10": 2.76, "HSE06-D3(BJ)": 2.55, "optB88-vdW": 3.05, "rev-vdW-DF2": 3.01, "ωB97M-V": 2.78}, "agreement": "The slab's 5 methods with dispersion agree on the sign, and span 0.50 eV, or 18% of r²SCAN+rVV10's value."}, {"quantity": "desorption energy of the by-product, which includes the surface's relaxation afterwards, with no barrier searched for", "eV": {"r²SCAN+rVV10": 2.91, "HSE06-D3(BJ)": 2.68, "optB88-vdW": 2.94, "rev-vdW-DF2": 2.82, "ωB97M-V": 2.54}, "agreement": "The slab's 5 methods with dispersion agree on the sign, and span 0.40 eV, or 14% of r²SCAN+rVV10's value."}], "notes": ["Where two minima follow each other on the path, the saddle between them wasn't located. They can differ in conformation or in bonding.", "HSE06-D3(BJ)'s values are less sure, since the program warned of the surface after the step and the settled product (dispersion reference change)."], "states": [{"state": "saddle 2", "is": "a saddle", "energy_eV": 0.67, "lengths_Å": {"H123–C106": 1.14, "Ru105–H122": 1.61, "H122–H123": 2.81, "Ru105–C106": 2.31, "Ru105–C107": 2.1, "Ru105–C110": 2.11, "Ru105–C111": 2.29, "Ru105–C112": 2.29}, "angles_deg": {"H122–H123–C106": 104, "Ru105–C106–H123": 68, "H123–H122–Ru105": 50, "C106–Ru105–H122": 112, "C107–Ru105–H122": 93, "C110–Ru105–H122": 113, "C111–Ru105–H122": 151, "C112–Ru105–H122": 150}, "imaginary_wavenumber_per_cm": 127, "bonded_neighbours_Å": {"Ru105": "H122 1.61, N100 2.08, N55 2.39, C107 2.10, C110 2.11, C112 2.29, C111 2.29, C106 2.31", "C106": "H113 1.10, H123 1.14, C112 1.50, C107 1.51, Ru105 2.31", "C107": "C110 1.42, C108 1.49, C106 1.51, Ru105 2.10", "C110": "H119 1.08, C107 1.42, C111 1.44, Ru105 2.11", "C111": "H120 1.08, C112 1.39, C110 1.44, Ru105 2.29", "C112": "H121 1.08, C111 1.39, C106 1.50, Ru105 2.29", "H122": "Ru105 1.61", "H123": "C106 1.14"}, "bader_charges_e": {"Ru105": 0.78, "C106": -0.05, "C107": -0.09, "C110": -0.09, "C111": -0.08, "C112": -0.13, "H122": -0.26, "H123": 0.04}, "gap_eV": {"r²SCAN+rVV10": 2.3, "HSE06-D3(BJ)": 3.34}, "dipole_e_Å": 0.56}, {"state": "the surface after the step", "is": "a minimum", "lengths_Å": {"Ru105–H122": 1.55}, "bonded_neighbours_Å": {"Ru105": "H122 1.55, N55 2.09, N100 2.11, N72 2.39, Si59 2.30, Si64 2.61", "H122": "Ru105 1.55"}, "bader_charges_e": {"Ru105": 0.39, "H122": -0.16}, "gap_eV": {"r²SCAN+rVV10": 1.34, "HSE06-D3(BJ)": 2.62}, "band_edges_from_the_vacuum_eV": {"r²SCAN+rVV10": {"highest_filled": -3.89, "lowest_empty": -2.54}, "HSE06-D3(BJ)": {"highest_filled": -4.65, "lowest_empty": -2.03}}, "dipole_e_Å": 0.34, "other_bonds_since_the_reactants": "Si59–Ru105 and N72–Ru105 formed"}, {"state": "the settled product", "bonded_neighbours_Å": {"Ru105": "H122 1.62, N100 2.04, N55 2.29, N72 2.29, Si59 2.44", "H122": "Ru105 1.62"}, "bader_charges_e": {"Ru105": 0.64, "H122": -0.29}, "moments_muB": {"cell": 2.0, "Ru105": 1.75, "N100": 0.12}, "gap_eV": {"r²SCAN+rVV10": 1.48, "HSE06-D3(BJ)": 3.01}, "dipole_e_Å": -0.02}, {"state": "the products together on the surface", "bonded_neighbours_Å": {"Ru105": "H122 1.56, N100 1.94, C107 2.12, C112 2.13, C110 2.17, C111 2.17, C106 2.48", "C106": "H123 1.10, H113 1.10, C112 1.51, C107 1.52, Ru105 2.48", "C107": "C110 1.42, C108 1.50, C106 1.52, Ru105 2.12", "C110": "H119 1.08, C107 1.42, C111 1.42, Ru105 2.17", "C111": "H120 1.08, C112 1.42, C110 1.42, Ru105 2.17", "C112": "H121 1.08, C111 1.42, C106 1.51, Ru105 2.13", "H122": "Ru105 1.56", "H123": "C106 1.10"}, "bader_charges_e": {"Ru105": 0.72, "C106": -0.01, "C107": -0.1, "C110": -0.1, "C111": -0.09, "C112": -0.13, "H122": -0.14, "H123": 0.06}, "gap_eV": {"r²SCAN+rVV10": 2.31, "HSE06-D3(BJ)": 3.32}, "dipole_e_Å": 0.55}], "notes_on_the_results": {"doubts": ["H122–H123 parted between intermediate 1 and intermediate 2, where no saddle was located, so the saddles given are those of other parts of the step."]}}], "rates": {"about": "Rates are by transition-state theory, from each named method's energies on r²SCAN+rVV10's structures, with a value for each temperature. The spread is the range of the methods' logarithms. rev-vdW-DF2 and optB88-vdW are close kin, so their agreement shows little. Gases are ideal, with their translation, rigid rotation, symmetry number and spin. Calculated vibrations are r²SCAN+rVV10's harmonic ones, of the whole molecule and of the surface's light atoms that it engages. A small imaginary one counts as real, and any under 50 cm⁻¹ is raised to that. Estimated vibrations come from a rule of ours, which turns a gas's rigid motions into soft vibrations and is fitted to calculated ones, so their prefactors are only typical ones. On 919 calculated states, most of them outside that fit, it misses the free energy's thermal part by 12% on average (about 13-fold in a rate at 280 °C), and by far more with bulky ligands, so it's shifted to match a like calculated state where there is one. Where H₂ meets a precursor's fragment, the estimate for a top or an added product is instead the median of the like calculated ones, which misses those by 7% on average. Every site is taken to cover 0.2 nm², to match the calculated one, to ignore its neighbours and to trap each molecule that strikes it while it's empty. Desorption follows from that by detailed balance. “At once” marks a constant over kT/h, about 10¹³ s⁻¹, where this theory fails and no spread is given. A reaction's rate is how fast an unreacted site is converted for good, if that were its only reaction. A product can fall back until its by-product leaves, or until a further step uses it up, which is assumed to take a second. Only the time that a site spends unreacted is counted, so a rate can exceed that step's. The rate includes the wait for a molecule, so it can't exceed the collisions, and methods that all reach that limit may still differ on the barrier. Tunnelling, other conformers and a weakly bound molecule's free gliding are left out, so the spread isn't the whole error. These are single steps on an ideal face, and not rates of growth.", "celsius": [150, 250, 350, 450], "gas_pressure_Pa": 10, "log10_collisions_with_a_site_per_second": [5.3, 5.2, 5.2, 5.1], "the_whole_molecule": {"vibrations": "calculated", "entropy_of_adsorption_J_per_mol_K_at_250_C_and_1_bar": -122, "desorption": {"log10_rate_constant_per_second": {"r²SCAN+rVV10": ["at once", "at once", "at once", "at once"], "rev-vdW-DF2": ["at once", "at once", "at once", "at once"], "optB88-vdW": ["at once", "at once", "at once", "at once"], "HSE06-D3(BJ)": ["at once", "at once", "at once", "at once"], "ωB97M-V": ["at once", "at once", "at once", "at once"]}}, "log10_share_of_sites_taken_if_it_did_not_react": {"r²SCAN+rVV10": [-8.6, -8.9, -9.2, -9.3], "rev-vdW-DF2": [-9.4, -9.6, -9.7, -9.8], "optB88-vdW": [-9.6, -9.7, -9.9, -9.9], "HSE06-D3(BJ)": [-8.7, -9.1, -9.3, -9.4], "ωB97M-V": [-9.1, -9.3, -9.5, -9.6], "spread": [1.0, 0.8, 0.7, 0.6]}}, "reactions": [{"equation": "Ru(EtCp)* + H₂ → RuH(EtCp)* + H*, with that H on an atom that held the fragment", "note": "An approximate top stands in for its transition state, so its rate is rough. By r²SCAN+rVV10 at 150 °C its product mostly falls back, so its rate rests on the assumed further step, and would be higher if that is quicker.", "vibrations": "calculated", "over_its_transition_state_from_the_bound_molecule": {"log10_prefactor_per_second_at_250_C": 12.9, "arrhenius_activation_energy_eV_at_250_C": {"r²SCAN+rVV10": 0.89, "rev-vdW-DF2": 0.94, "optB88-vdW": 0.98, "HSE06-D3(BJ)": 0.77, "ωB97M-V": 0.84}, "log10_rate_constant_per_second": {"r²SCAN+rVV10": [2.4, 4.4, 5.8, 6.7], "rev-vdW-DF2": [1.7, 3.8, 5.3, 6.4], "optB88-vdW": [1.2, 3.5, 5.0, 6.1], "HSE06-D3(BJ)": [3.7, 5.5, 6.7, 7.5], "ωB97M-V": [2.9, 4.9, 6.2, 7.1], "spread": [2.5, 2.0, 1.7, 1.4]}}, "log10_reverse_rate_constant_per_second": {"r²SCAN+rVV10": [3.3, 5.2, 6.5, 7.5], "rev-vdW-DF2": [3.3, 5.2, 6.6, 7.5], "optB88-vdW": [3.0, 5.0, 6.3, 7.3], "HSE06-D3(BJ)": [3.6, 5.4, 6.7, 7.7], "ωB97M-V": [2.1, 4.3, 5.8, 6.9], "spread": [1.5, 1.1, 0.9, 0.8]}, "log10_rate_of_first_reaching_its_product_per_site_per_second": {"r²SCAN+rVV10": [-6.2, -4.5, -3.4, -2.6], "rev-vdW-DF2": [-7.7, -5.8, -4.4, -3.5], "optB88-vdW": [-8.4, -6.3, -4.9, -3.8], "HSE06-D3(BJ)": [-5.0, -3.6, -2.6, -1.9], "ωB97M-V": [-6.1, -4.5, -3.3, -2.5], "spread": [3.4, 2.7, 2.3, 1.9]}, "log10_rate_per_site_per_second_if_it_were_the_only_reaction": {"r²SCAN+rVV10": [-9.5, -9.8, -9.9, -10.1], "rev-vdW-DF2": [-11.0, -11.0, -11.0, -11.0], "optB88-vdW": [-11.4, -11.3, -11.2, -11.2], "HSE06-D3(BJ)": [-8.6, -9.0, -9.3, -9.6], "ωB97M-V": [-8.3, -8.8, -9.1, -9.4], "spread": [3.1, 2.5, 2.1, 1.8]}}, {"equation": "Ru(EtCp)* + H₂ → RuH* + EtCpH", "note": "By r²SCAN+rVV10 at 150 °C its product mostly falls back, so its rate rests on the assumed further step, and would be higher if that is quicker.", "vibrations": "calculated and estimated", "over_its_transition_state_from_the_bound_molecule": {"log10_prefactor_per_second_at_250_C": 12.9, "log10_rate_constant_per_second": {"r²SCAN+rVV10": [2.7, 4.6, 6.0, 7.0], "rev-vdW-DF2": [2.7, 4.7, 6.0, 7.0], "optB88-vdW": [2.6, 4.6, 5.9, 6.9], "HSE06-D3(BJ)": [1.6, 3.8, 5.2, 6.3], "ωB97M-V": [1.1, 3.4, 4.9, 6.0], "spread": [1.6, 1.3, 1.1, 1.0]}}, "log10_rate_per_site_per_second_if_it_were_the_only_reaction": {"r²SCAN+rVV10": [-14.2, -13.6, -13.1, -12.7], "rev-vdW-DF2": [-14.9, -14.1, -13.6, -12.8], "optB88-vdW": [-14.7, -13.9, -13.4, -13.0], "HSE06-D3(BJ)": [-15.8, -14.9, -14.2, -12.6], "ωB97M-V": [-17.9, -16.5, -15.5, -12.8], "spread": [3.7, 2.9, 2.4, 0.4]}}]}, "notes_on_the_results": {"doubts": ["The face has rearranged under the bound molecule, in that 1 of its Ru–N bonds parted. The binding includes that, and no barrier to it was searched for.", "D3's coefficients for Ru switch near these structures, by a step of about 0.13 eV for each such atom, so HSE06-D3(BJ)'s values are less sure."]}, "run_times": ["r²SCAN+rVV10 relaxation, with the learned potential PET-MAD choosing the steps, 14 runs (106 to 123 atoms): 39 to 749 s each on 16 vCPUs (AMD EPYC, Intel Xeon).", "r²SCAN+rVV10 single point, with a search for lower electronic states, 22 runs (106 to 123 atoms): 59 to 332 s each on 16 vCPUs (AMD EPYC, Intel Xeon).", "r²SCAN+rVV10 relaxation of a molecule in the DFT code, with the learned potential PET-MAD choosing the steps, 2 runs (2 to 17 atoms): 15 to 25 s each on 8 vCPUs (AMD EPYC).", "r²SCAN+rVV10 single point of a molecule in the DFT code, with a search for lower electronic states, 2 runs (2 to 17 atoms): 15 to 42 s each on 8 vCPUs (AMD EPYC).", "search for the step's paths with the learned potential PET-MAD and D3(BJ), 2 runs (123 atoms): 3,547 to 3,638 s each on 32 vCPUs (Intel Xeon).", "first guesses at the step's saddles with the learned potential PET-MAD and D3(BJ), 2 runs (123 atoms): 485 to 498 s each on 16 vCPUs (AMD EPYC).", "searches for saddles and their ends with a learned potential, and not DFT, 6 runs (123 atoms): 10 to 336 s each on one shared H100.", "turning groups about their bonds, with no energies, 2 runs: 3 s each on 4 vCPUs (AMD EPYC).", "checks of the proposed structures with the learned potential PET-MAD and D3(BJ), 2 runs (123 atoms): 654 to 860 s each on 8 vCPUs (AMD EPYC).", "r²SCAN+rVV10 search for saddles and their ends in the DFT code, with the learned potential PET-MAD choosing the steps, 2 runs (123 atoms): 854 to 1,957 s each on 32 vCPUs (AMD EPYC).", "anneals by molecular dynamics, and relaxations with a learned potential, and not DFT, 2 runs (106 to 123 atoms): 39 to 56 s each on one shared H100.", "rev-vdW-DF2 single point of a molecule in the DFT code, with a search for lower electronic states, 2 runs (2 to 17 atoms): 9 to 28 s each on 8 vCPUs (AMD EPYC).", "optB88-vdW single point of a molecule in the DFT code, with a search for lower electronic states, 2 runs (2 to 17 atoms): 10 to 29 s each on 8 vCPUs (AMD EPYC).", "HSE06-D3(BJ) single point of a molecule in the DFT code, with a search for lower electronic states, 2 runs (2 to 17 atoms): 16 to 39 s each on 8 vCPUs (AMD EPYC, Intel Xeon).", "ωB97M-V single point of a molecule in the DFT code, with a search for lower electronic states, 2 runs (2 to 17 atoms): 22 to 109 s each on 8 vCPUs (AMD EPYC).", "rev-vdW-DF2 single point, with a search for lower electronic states, 3 runs (106 to 123 atoms): 34 to 96 s each on 16 vCPUs (AMD EPYC).", "optB88-vdW single point, with a search for lower electronic states, 3 runs (106 to 123 atoms): 32 to 53 s each on 16 vCPUs (AMD EPYC).", "HSE06-D3(BJ) single point, with a search for lower electronic states, 3 runs (106 to 123 atoms): 146 to 426 s each on 16 vCPUs (AMD EPYC, Intel Xeon).", "ωB97M-V single point, with a search for lower electronic states, 3 runs (106 to 123 atoms): 637 to 1,156 s each on 16 vCPUs (AMD EPYC, Intel Xeon).", "rev-vdW-DF2 single points on 3 structures in the DFT code, with a search for lower electronic states (123 atoms): 187 s on 16 vCPUs (Intel Xeon).", "optB88-vdW single points on 3 structures in the DFT code, with a search for lower electronic states (123 atoms): 347 s on 16 vCPUs (Intel Xeon).", "HSE06-D3(BJ) single points on 3 structures in the DFT code, with a search for lower electronic states (123 atoms): 1,261 s on 16 vCPUs (Intel Xeon).", "ωB97M-V single points on 3 structures in the DFT code, with a search for lower electronic states (123 atoms): 4,777 s on 16 vCPUs (Intel Xeon).", "rev-vdW-DF2 single points on 5 structures in the DFT code, with a search for lower electronic states (123 atoms): 208 s on 16 vCPUs (AMD EPYC).", "optB88-vdW single points on 5 structures in the DFT code, with a search for lower electronic states (123 atoms): 194 s on 16 vCPUs (AMD EPYC).", "HSE06-D3(BJ) single points on 5 structures in the DFT code, with a search for lower electronic states (123 atoms): 1,429 s on 16 vCPUs (Intel Xeon).", "ωB97M-V single points on 5 structures in the DFT code, with a search for lower electronic states (123 atoms): 11,306 s on 16 vCPUs (Intel Xeon).", "r²SCAN+rVV10 force constants by finite differences in the DFT code, 7 runs (121 to 123 atoms): 89 to 704 s each on 16 vCPUs (AMD EPYC, Intel Xeon).", "r²SCAN+rVV10 force constants by finite differences in the DFT code (2 atoms): 29 s on 8 vCPUs (AMD EPYC).", "r²SCAN+rVV10 single point, with a search for lower electronic states, 2 runs (123 atoms): 39 to 77 s each on 32 vCPUs (AMD EPYC, Intel Xeon).", "r²SCAN+rVV10 force constants by finite differences in the DFT code, 4 runs (123 atoms): 134 to 214 s each on 32 vCPUs (Intel Xeon).", "rev-vdW-DF2 single point, with a search for lower electronic states, 2 runs (123 atoms): 30 to 62 s each on 32 vCPUs (AMD EPYC, Intel Xeon).", "optB88-vdW single point, with a search for lower electronic states, 2 runs (123 atoms): 22 to 28 s each on 32 vCPUs (AMD EPYC, Intel Xeon).", "HSE06-D3(BJ) single point, with a search for lower electronic states, 2 runs (123 atoms): 100 to 215 s each on 32 vCPUs (AMD EPYC, Intel Xeon).", "ωB97M-V single point, with a search for lower electronic states, 2 runs (123 atoms): 522 to 531 s each on 32 vCPUs (AMD EPYC).", "r²SCAN+rVV10 relaxation, with the learned potential PET-MAD choosing the steps (123 atoms): 74 s on 32 vCPUs (Intel Xeon)."]}